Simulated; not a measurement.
{"formula": "Mn3GeCl8", "space_group": "R-3m", "property": "electric field gradients and quadrupole couplings", "method": {"name": "r²SCAN+U+rVV10 (U = 1.7 eV on Mn)", "program": "dft", "known_error": "In our tests on 74 crystals, none a known magnet or with a U, 83 quadrupole couplings lay typically 10% from the measured ones, but small ones can be far off, and in four salts with nearly degenerate d orbitals Fe's Mössbauer splittings were mostly 1.6 to 3 times too large."}, "notes": ["The gradients are for atoms at rest. Vzz is the tensor's principal value of largest size. A coupling is the size of eQVzz/h, for the isotope's tabulated quadrupole moment Q (Stone, IAEA, INDC(NDS)-0833, 2021). A site's number counts its element's sites in the structure's order.", "The gradients are those of the magnetic state, whose order, uneven filling of the orbitals or slight distortion can give a site a gradient or an asymmetry that the structure's symmetry forbids. Where it makes a site's atoms differ, the largest is given. An NQR line leaves out the hyperfine field of that order, which would split it.", "The remaining notes are on the crystal's structure and ground state.", "In our tests on five chlorides and bromides, the gap in r²SCAN with a U was up to 1.5 eV too narrow.", "r²SCAN+U+rVV10 can choose the wrong magnetic order, or give one to a crystal that really has none."], "values": {"sites": {"Mn": {"Vzz_1e21_V_per_m2": 1.05, "asymmetry": 0.48, "isotope": "55Mn", "quadrupole_coupling_size_MHz": 8.38, "highest_NQR_line_MHz": 2.41}, "Ge": {"Vzz_1e21_V_per_m2": 1.5, "asymmetry": 0.0, "isotope": "73Ge", "quadrupole_coupling_size_MHz": 7.1, "highest_NQR_line_MHz": 1.18}, "Cl1": {"Vzz_1e21_V_per_m2": -3.01, "asymmetry": 0.0, "Vzz_axis": "along c", "isotope": "35Cl", "quadrupole_coupling_size_MHz": 5.96, "highest_NQR_line_MHz": 2.98}, "Cl2": {"Vzz_1e21_V_per_m2": -2.58, "asymmetry": 0.21, "Vzz_axis": "at 50° to its shortest bond (to Mn)", "isotope": "35Cl", "quadrupole_coupling_size_MHz": 5.09, "highest_NQR_line_MHz": 2.56}}}, "structure": {"cell": {"a": 7.492, "c": 17.425}, "sites": [["Mn", "9d", 0.5, 0, 0.5], ["Ge", "3b", 0, 0, 0.5], ["Cl", "6c", 0, 0, 0.2461], ["Cl", "18h", 0.1603, 0.8397, 0.0859]], "relaxed_in": "r²SCAN+U+rVV10 (U = 1.7 eV on Mn)", "starting_structure": "a calculated one from the Alexandria database"}, "ground_state": {"method": "r²SCAN+U+rVV10", "program": "dft", "energy_above_hull_meV_per_atom": 26, "magnetic_order": "antiferromagnetic"}, "notes_on_the_results": {"notes": ["By Löwdin's projections, Cl1's p orbital along the axis of Vzz holds 1.90 electrons, and the two across it 1.87 each on average; Cl2's p orbital along the axis of Vzz holds 1.88 electrons, and the two across it 1.82 each on average. These counts move charge from anions to cations, so they compare only between sites with like neighbours, and to about 0.03 electron. In our tests an imbalance of under 0.2 electron followed the gradient poorly.", "The remaining notes are on the crystal's structure and ground state.", "The crystal's relaxation began in space group C2/m with 12 atoms in the primitive cell, and ended within 0.03 Å of the higher symmetry of space group R-3m."]}, "run_times": {"this_property": ["r²SCAN+U+rVV10 single point with electric field gradients (24 atoms, 72 k-points, spin-polarised): 72 s on 16 vCPUs (Intel Xeon).", "r²SCAN+U+rVV10 single point (24 atoms, 72 k-points, spin-polarised): 66 s on 16 vCPUs (Intel Xeon).", "Together these used 37 vCPU-minutes."]}}